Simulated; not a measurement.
{"formula": "Sc3InS", "space_group": "Pnma", "property": "magnetic moments under pressure", "method": {"name": "r²SCAN, from cells of slightly less and more volume with the shape and atoms relaxed, at 0 K", "program": "dft", "known_error": "In our tests of r²SCAN on three strongly magnetic metals, the net moment's fall with pressure was within 12% of the measured one in two of them, but three times too small in YFe₂, and in 29 crystals whose d ln m/d ln V was 1 or more, another meta-GGA found no magnetic order in half, and typically differed by a factor of two in the rest."}, "caution": "The crystal's structure or ground state is in some doubt; see the notes after the results.", "values": {"log_moment_slope_with_log_volume": 0.52, "hydrostatic_bulk_modulus_GPa": 79.1}, "structure": {"cell": {"a": 8.398, "b": 3.658, "c": 13.86}, "sites": [["Sc", "4c", 0.034, 0.25, 0.1126], ["Sc", "4c", 0.1651, 0.25, 0.5054], ["Sc", "4c", 0.2938, 0.25, 0.7839], ["In", "4c", 0.4257, 0.25, 0.1705], ["S", "4c", 0.156, 0.25, 0.9437]], "relaxed_in": "r²SCAN", "starting_structure": "a calculated one from the Alexandria database"}, "ground_state": {"method": "r²SCAN", "program": "dft", "energy_above_hull_meV_per_atom": 7, "magnetic_order": "antiferromagnetic", "kind_of_order_is_decided_in_this_method": false}, "notes_on_the_results": {"notes": ["With 2% less and more volume (steps of 0.02 in ln V), and the shape and atoms relaxed, in the same magnetic order, the pressure changes by +1.65 and −1.52 GPa, which is a bulk modulus of 79.1 GPa. Each 1% of volume changes a by 0.40%, b by 0.33% and c by 0.28%.", "The integral of the spin density's size, which is 0.18 μB per atom, changes by −1.04% when squeezed and by +1.02% when stretched, so d ln m/d ln V is 0.52.", "The remaining notes are on the crystal's structure and ground state.", "The magnetic order is undecided, since the lowest states are too close to rank with confidence. Only some starts reach its moments, and DFT often gives such a metal moments that the real one lacks, so this one's may not be real."]}, "run_times": {"this_property": ["r²SCAN relaxation in a fixed cell, 6 runs (20 atoms, 210 k-points, spin-polarised): from 2.3 min (2 steps) to 6.0 min (4 steps) on 16 vCPUs (AMD EPYC), summing to 25 min."]}}